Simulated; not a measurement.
{"formula": "C8H11N3O6S", "space_group": "P-1", "property": "band gap", "method": {"name": "HSE06, without phonons or spin–orbit coupling, but for the values that name the coupling", "program": "dft", "known_error": "In our tests on crystals of molecules or rare-gas atoms, HSE06's gap was 2 to 4.6 eV narrower than our G₀W₀'s and 3.8 narrower than one measured band gap, though 0.3 above one edge of absorption."}, "notes": ["Coordinates of k are in the reciprocal axes of the conventional cell."], "values": {"band_gap_eV": 4.21, "gap_type": "direct", "valence_top_at": "Γ", "conduction_bottom_at": "Γ", "least_direct_gap_eV": 4.21, "band_gap_with_spin_orbit_eV": 4.21}, "structure": {"cell": {"a": 7.324, "b": 8.744, "c": 10.075, "alpha": 84.84, "beta": 74.42, "gamma": 62.41}, "sites": [["C", "2i", 0.0237, 0.2705, 0.003], ["C", "2i", 0.189, 0.7042, 0.6016], ["C", "2i", 0.2085, 0.5399, 0.5849], ["C", "2i", 0.2267, 0.7956, 0.4875], ["C", "2i", 0.2626, 0.4685, 0.4518], ["C", "2i", 0.2851, 0.2948, 0.4359], ["C", "2i", 0.2827, 0.724, 0.3552], ["C", "2i", 0.2987, 0.5631, 0.3374], ["H", "2i", 0.0419, 0.1129, 0.8571], ["H", "2i", 0.0563, 0.4011, 0.1441], ["H", "2i", 0.1449, 0.7594, 0.7041], ["H", "2i", 0.2004, 0.3383, 0.6646], ["H", "2i", 0.2158, 0.9217, 0.5011], ["H", "2i", 0.2652, 0.5586, 0.8836], ["H", "2i", 0.2821, 0.1135, 0.8561], ["H", "2i", 0.2737, 0.694, 0.9936], ["H", "2i", 0.2901, 0.2821, 0.0173], ["H", "2i", 0.3419, 0.5077, 0.235], ["H", "2i", 0.3565, 0.1222, 0.2982], ["O", "2i", 0.113, 0.969, 0.195], ["O", "2i", 0.1749, 0.4527, 0.6982], ["O", "2i", 0.2578, 0.2074, 0.5351], ["O", "2i", 0.3364, 0.2424, 0.3064], ["O", "2i", 0.4486, 0.7189, 0.0929], ["O", "2i", 0.4422, 0.9276, 0.2405], ["N", "2i", 0.1222, 0.1608, 0.8947], ["N", "2i", 0.1326, 0.3204, 0.0596], ["N", "2i", 0.187, 0.668, 0.9437], ["S", "2i", 0.3228, 0.8441, 0.2103]], "relaxed_in": "r²SCAN+rVV10", "starting_structure": "a measured one from the Crystallography Open Database"}, "ground_state": {"method": "r²SCAN+rVV10", "program": "dft", "energy_above_hull_meV_per_atom": 138, "band_gap_eV": 3.38, "magnetic_order": "none"}, "notes_on_the_results": {"notes": ["The conduction bands are as low at the zone-boundary point k = (0, 0, 0.5), to within 0.01 eV.", "Spin–orbit coupling doesn't change the gap in r²SCAN on this structure, and so is taken not to change HSE06's.", "The remaining notes are on the crystal's structure and ground state.", "Its volume ends 5% smaller than in the measured structure from which it began. The calculation leaves out thermal and zero-point expansion."]}, "run_times": {"this_property": ["HSE06 single point with band energies (58 atoms, 12 k-points, bands at 6 k-points): 26 s on 16 vCPUs (AMD EPYC).", "r²SCAN single point, 2 runs (58 atoms): 7 s (18 k-points) and 17 s (75 k-points) on 16 vCPUs (AMD EPYC).", "r²SCAN single point with band energies, 2 runs (58 atoms, 18 k-points): 10 s (bands at 14 k-points) and 21 s (bands at 93 k-points) on 16 vCPUs (AMD EPYC).", "r²SCAN+SOC single point with band energies (58 atoms, 18 k-points, with a search for the band edges over many further k-points): 27 s on 16 vCPUs (AMD EPYC).", "Together these used 29 vCPU-minutes.", "Of these, the runs added for a study of the band edges with spin–orbit coupling (methods run: r²SCAN, r²SCAN+SOC) used 22 vCPU-minutes.", "A calculation may also rest on runs that weren't added for it."]}}